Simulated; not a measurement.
{"formula": "Bi2O2Te", "space_group": "I4/mmm", "property": "dielectric response", "method": {"name": "r²SCAN perturbation theory, at 0 K", "program": "dft", "known_error": "In our tests of r²SCAN on salts of Pb or Bi, without spin–orbit coupling, the electronic permittivity was typically 26% too low where it was over 10 (6 crystals)."}, "notes": ["The indices and the reflectance, at normal incidence, hold well below the gap and above the vibrations, and the polarisability is by Clausius and Mossotti's relation. A single permittivity is a mean over directions, and the single index and the reflectance follow from the mean electronic permittivity. The principal indices are listed lowest first, and the birefringence is their spread.", "Tensors have x along a and y in the plane of a and b, and a Born tensor is that of the atom at its site's listed position, with a row for each direction of the field.", "The listed frequencies are harmonic, at Γ and transverse, with each degenerate set given once. Stability away from Γ wasn't calculated.", "The remaining notes are on the crystal's structure and ground state.", "Without spin–orbit coupling, the gap in r²SCAN of a compound of Pb, Bi or Po can be far wider than the real one, as it is in PbTe and Bi₂Te₃.", "With spin–orbit coupling a gap in r²SCAN is usually too narrow, so it needn't be nearer the real one than the gap without."], "caution": "Some of these results are doubtful; see the notes after them.", "structure": {"cell": {"a": 3.989, "c": 12.79}, "sites": [["Bi", "4e", 0, 0, 0.3458], ["O", "4d", 0, 0.5, 0.25], ["Te", "2a", 0, 0, 0]], "relaxed_in": "r²SCAN", "starting_structure": "a calculated one from the Materials Project"}, "values": {"static_permittivity": null, "electronic_permittivity": 13.4, "ionic_permittivity": null, "refractive_index": 3.65, "principal_refractive_indices": [3.263, 3.836, 3.836], "birefringence": 0.573, "reflectance_below_the_gap": 0.325, "electronic_polarisability_Å3_per_formula_unit": 19.5, "static_permittivity_tensor": null, "electronic_permittivity_tensor": [[14.7, 0, 0], [0, 14.7, 0], [0, 0, 10.6]], "born_charges_e": [{"site": "Bi", "mean": 6.32, "tensor": [[6.6, 0, 0], [0, 6.6, 0], [0, 0, 5.75]]}, {"site": "O", "mean": -4.31, "tensor": [[-4.41, 0, 0], [0, -4.41, 0], [0, 0, -4.12]]}, {"site": "Te", "mean": -4.01, "tensor": [[-4.38, 0, 0], [0, -4.38, 0], [0, 0, -3.27]]}], "infrared_active_frequencies_cm-1": [19, 42, 227, 354], "permittivity_that_each_adds": null, "other_optical_frequencies_cm-1": [63, 153, 345, 392], "highest_polar_longitudinal_frequency_cm-1": 478}, "ground_state": {"method": "r²SCAN", "program": "dft", "energy_above_hull_meV_per_atom": 0, "magnetic_order": "none"}, "notes_on_the_results": {"notes": ["The static permittivity is too unsure to count as a result. A polar vibration, at 19 cm⁻¹, is too near zero to tell whether the crystal would distort, since for such a vibration a real frequency under 20 cm⁻¹ can't be told from an imaginary one. As calculated, the static permittivity would be 1033 in the plane of a and b and 150 along c, with a mean of 739. The polar vibrations' mean frequency, weighted by what each adds and taken over inverse squares, is only roughly 20 cm⁻¹.", "The lowest optical vibration's kinetic energy is 72% Te and 26% Bi, and the highest one's 100% O.", "Spin–orbit coupling closes the gap in r²SCAN, so these values, which leave it out, may be far off.", "With so narrow a gap the electronic permittivity can be far off.", "The structure's symmetry forbids piezoelectricity."]}, "run_times": {"this_property": ["r²SCAN DFPT Γ-point phonons, permittivity and Born charges with their ground state (5 atoms, 243 k-points, 2,048-point k-mesh for the field's response in a reduced basis): 2.4 min on 16 vCPUs (AMD EPYC).", "r²SCAN DFPT Γ-point phonons with their ground state (5 atoms, 972 k-points): 2.0 min on 16 vCPUs (AMD EPYC).", "Together these used 70 vCPU-minutes."]}}